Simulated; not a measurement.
{"formula": "Y6Al2C", "space_group": "Fm-3m", "property": "optical response and colour of a metal", "method": {"name": "r²SCAN", "program": "dft", "known_error": "In our tests on 21 metals, its reflectance near 633 nm missed the measured one by 4 percentage points in the median, but by 19 to 28 in copper, TiN and AuAl₂, and in an earlier test by 38 in VN."}, "notes": ["The spectrum is that of independent particles, without local fields or spin–orbit coupling. The free electrons' damping isn't calculated, but taken as 0.1 eV. The transitions between bands are smeared by 0.1 eV, and their lifetimes, which would smooth peaks and dips, are left out.", "A reflectance is a flat surface's at normal incidence, and the colour is that of its mirror reflection in daylight. They and ε are means over polarisations. The film is free-standing and has that mean ε, and the sunlight is AM1.5G. The sphere is far smaller than the wavelength, and a value for a range is a mean over photon energy. The dip is the lowest clear local minimum from 390 to 750 nm, and its place is only rough.", "The lowest plasmon is taken as the first energy at which ε₁ rises through zero with an ε₂ under 2, or under 5 if that zero is sharp. The strongest peak of energy loss can lie far higher. Over 8 eV ε₁ often grazes zero, so the plasmon can be many eV wide, and another zero could have counted. Its energy hasn't been tested against measurement."], "structure": {"cell": {"a": 9.706}, "sites": [["Y", "24e", 0.2458, 0, 0], ["Al", "8c", 0.25, 0.25, 0.25], ["C", "4a", 0, 0, 0]], "relaxed_in": "r²SCAN", "starting_structure": "a calculated one from the Alexandria database"}, "values": {"unscreened_plasma_energy_of_free_electrons_eV": 2.41, "lowest_plasmon_eV": 12.78, "interband_onset_eV": null, "reflectance_percent": {"450 nm": 50, "550 nm": 47, "633 nm": 53, "650 nm": 55}, "permittivity_at_633_nm": {"ε1": -2.2, "ε2": 16}, "dip_in_reflectance": {"wavelength_nm": 500, "reflectance_percent": 44}, "interband_ε2": {"0.5 eV": 22, "0.75 eV": 41, "1 eV": 17, "1.25 eV": 30, "1.5 eV": 20, "2 eV": 15, "3 eV": 8.9, "5 eV": 7.1}, "plasmonic_quality_−ε1/ε2_at_633_nm": 0.14, "colour_CIELAB": {"L*": 74, "a*": 5, "b*": -1, "C*": 5}, "sunlight_absorbed_by_an_opaque_piece_percent": 49, "daylight_through_a_10_nm_film_percent": 31, "absorption_of_a_small_sphere_in_water_um2_per_um3": {"400 to 700 nm": 20, "700 to 1350 nm": 5.3}, "mean_interband_ε2_from_800_to_2500_nm": 28}, "ground_state": {"method": "r²SCAN", "program": "dft", "energy_above_hull_meV_per_atom": 30, "magnetic_order": "none"}, "notes_on_the_results": {"notes": ["The mean ε₁ first rises through zero at 0.35 eV, but with an ε₂ of 18 that is too damped to count as a plasmon. The lowest zero that is sharp, or has little loss, is the plasmon at 12.78 eV.", "Up to 8 eV, the mean ε₂ of the transitions between bands has local peaks of 43 at 0.7 eV, 31 at 1.2 eV, 11 at 3.6 eV and 11 at 4.4 eV. It is already over 1 at 0.3 eV, the lowest energy that is looked at, so no onset is given. A clear window, in which it stays under 1 just above the plasmon, is looked for only where the plasmon lies under 5 eV.", "Between 0.5 and 5 eV, a small sphere of it in water absorbs with its most prominent peak at 3.92 eV, where its cross-section for each volume is 52 μm² per μm³ and ε is −0.71 + 7.0i. By 5 eV that cross-section has risen further, to 72. The sphere's plasmon needs ε₁ near −3.5 and a small ε₂."]}, "run_times": {"this_property": ["r²SCAN single point with independent-particle optics (9 atoms, 7×7×7 k-mesh, 94 empty bands): 1.8 min on 4 vCPUs (AMD EPYC)."]}}